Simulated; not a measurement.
{"series": "Binding of L, with a charge of −1, to give Au(III) with 3 × L, at a net charge of 0", "what_changes": "the ligand L", "about": "These values are gathered from the members' own records, and the series may have further members that aren't given here. A pair of members is compared in the methods that have both. The methods disagree on it if two put it in opposite orders, each by more than any stated margin, and it's otherwise too close to tell if one is within that margin. Signs are counted likewise. A percentage is null where the mean size is within the margin. Agreement between methods doesn't show that they're right.", "quantities": [{"quantity": "log₁₀ K of binding, with 12 outer waters", "methods_and_checks": ["Single points in def2-TZVPD and SMD water, with any CCSD(T) in a local approximation (DLPNO) and near its basis limit, on B3LYP-D4's structures and vibrations of the lowest forms that a learned potential proposed, at 25 °C. Any CCSD(T) has ωB97M-V's outer waters. All methods share their arrangements, which scatter by about 6 kJ/mol a solute, so small differences between members may be chance. Against 553 binding constants that were measured, or follow from measured constants, ωB97M-V's values with 12 outer waters were 2.5 powers of ten off on average (50% of their mean size), with a mean error of +1.8. The other methods' average misses were: PBE0-D3(BJ) 3.3, r²SCAN-D4 2.9, CCSD(T) 2.5 (on 131). Between like-charged cases that differ only in the ion or the ligand, the 2741 changes were off by 67% of their measured mean size, and 92% of the 1754 of a power of ten or more had the right sign. Within one oxidation state, the 2708 changes were off by 67% of their measured mean size, and 92% of the 1736 of a power of ten or more had the right sign. The check of ωB97M-V, whose marks were 2 powers of ten, 50% and 85%, was missed."], "members": [{"member": "bromide, as Br⁻", "note": "[AuBr₂(H₂O)₂]⁺ + Br⁻ ⇌ [AuBr₃(H₂O)] + H₂O.", "ωB97M-V": 5.9, "PBE0-D3(BJ)": 5.9, "r²SCAN-D4": 4.4, "CCSD(T)": 7.5}, {"member": "chloride, as Cl⁻", "note": "[AuCl₂(H₂O)₂]⁺ + Cl⁻ ⇌ [AuCl₃(H₂O)] + H₂O.", "ωB97M-V": 3.2, "PBE0-D3(BJ)": 4.3, "r²SCAN-D4": 2.6, "CCSD(T)": 4.8}], "agreement": {"margin": 0.5, "all methods": {"on_each_member's_sign": {"agree": 2, "disagree": 0}, "on_each_pair's_order": {"agree": 1, "disagree": 0}}, "PBE0-D3(BJ) against ωB97M-V": {"on_each_member's_sign": {"agree": 2, "disagree": 0}, "on_each_pair's_order": {"agree": 1, "disagree": 0}, "mean_difference": 0.55, "mean_absolute_difference_as_percent_of_the_mean_size": 12.1, "mean_absolute_difference_in_changes_between_members_as_percent_of_their_mean_size": 40.7}, "r²SCAN-D4 against ωB97M-V": {"on_each_member's_sign": {"agree": 2, "disagree": 0}, "on_each_pair's_order": {"agree": 1, "disagree": 0}, "mean_difference": -1.05, "mean_absolute_difference_as_percent_of_the_mean_size": 23.1, "mean_absolute_difference_in_changes_between_members_as_percent_of_their_mean_size": 33.3}, "CCSD(T) against ωB97M-V": {"on_each_member's_sign": {"agree": 2, "disagree": 0}, "on_each_pair's_order": {"agree": 1, "disagree": 0}, "mean_difference": 1.6, "mean_absolute_difference_as_percent_of_the_mean_size": 35.2, "mean_absolute_difference_in_changes_between_members_as_percent_of_their_mean_size": 0.0}}}, {"quantity": "log₁₀ K of binding, with no outer waters", "methods_and_checks": ["Single points in def2-TZVPD and SMD water, with any CCSD(T) in a local approximation (DLPNO) and near its basis limit, on B3LYP-D4's structures and vibrations of the lowest forms that a learned potential proposed, at 25 °C. Each species' form was chosen by ωB97M-V, allowing for outer waters, and so needn't be its lowest without them, or in another method. Against 553 binding constants that were measured, or follow from measured constants, ωB97M-V's values with no outer waters were 9.3 powers of ten off on average (185% of their mean size), with a mean error of +9.3. The other methods' average misses were: PBE0-D3(BJ) 10.0, r²SCAN-D4 10.1, LC-ωPBE-D3(BJ) 10.4, CCSD(T) 9.1 (on 188). Between like-charged cases that differ only in the ion or the ligand, the 2741 changes were off by 121% of their measured mean size, and 93% of the 1754 of a power of ten or more had the right sign. Within one oxidation state, the 2708 changes were off by 120% of their measured mean size, and 93% of the 1736 of a power of ten or more had the right sign. The check of ωB97M-V, whose marks were 2 powers of ten, 50% and 85%, was missed."], "members": [{"member": "bromide, as Br⁻", "note": "[AuBr₂(H₂O)₂]⁺ + Br⁻ ⇌ [AuBr₃(H₂O)] + H₂O.", "ωB97M-V": 19.3, "PBE0-D3(BJ)": 20.9, "r²SCAN-D4": 20.3, "LC-ωPBE-D3(BJ)": 19.6, "CCSD(T)": 20.8}, {"member": "chloride, as Cl⁻", "note": "[AuCl₂(H₂O)₂]⁺ + Cl⁻ ⇌ [AuCl₃(H₂O)] + H₂O.", "ωB97M-V": 19.0, "PBE0-D3(BJ)": 20.3, "r²SCAN-D4": 20.0, "LC-ωPBE-D3(BJ)": 19.3, "CCSD(T)": 20.6}], "agreement": {"margin": 0.5, "all methods": {"on_each_member's_sign": {"agree": 2, "disagree": 0}, "on_each_pair's_order": {"agree": 0, "disagree": 0, "too_close_to_tell": 1}}, "PBE0-D3(BJ) against ωB97M-V": {"on_each_member's_sign": {"agree": 2, "disagree": 0}, "on_each_pair's_order": {"agree": 0, "disagree": 0, "too_close_to_tell": 1}, "mean_difference": 1.45, "mean_absolute_difference_as_percent_of_the_mean_size": 7.6, "mean_absolute_difference_in_changes_between_members_as_percent_of_their_mean_size": null}, "r²SCAN-D4 against ωB97M-V": {"on_each_member's_sign": {"agree": 2, "disagree": 0}, "on_each_pair's_order": {"agree": 0, "disagree": 0, "too_close_to_tell": 1}, "mean_difference": 1.0, "mean_absolute_difference_as_percent_of_the_mean_size": 5.2, "mean_absolute_difference_in_changes_between_members_as_percent_of_their_mean_size": null}, "LC-ωPBE-D3(BJ) against ωB97M-V": {"on_each_member's_sign": {"agree": 2, "disagree": 0}, "on_each_pair's_order": {"agree": 0, "disagree": 0, "too_close_to_tell": 1}, "mean_difference": 0.3, "mean_absolute_difference_as_percent_of_the_mean_size": 1.6, "mean_absolute_difference_in_changes_between_members_as_percent_of_their_mean_size": null}, "CCSD(T) against ωB97M-V": {"on_each_member's_sign": {"agree": 2, "disagree": 0}, "on_each_pair's_order": {"agree": 0, "disagree": 0, "too_close_to_tell": 1}, "mean_difference": 1.55, "mean_absolute_difference_as_percent_of_the_mean_size": 8.1, "mean_absolute_difference_in_changes_between_members_as_percent_of_their_mean_size": null}}}, {"quantity": "the product's shortest bond from the centre to that ligand, in Å", "methods_and_checks": ["B3LYP-D4 in C-PCM water, with no outer waters. Each species' form was chosen by ωB97M-V, allowing for outer waters, and so needn't be its lowest without them, or in another method."], "members": [{"member": "bromide, as Br⁻", "note": "In [AuBr₃(H₂O)].", "B3LYP-D4": 2.415}, {"member": "chloride, as Cl⁻", "note": "In [AuCl₃(H₂O)].", "B3LYP-D4": 2.274}]}]}